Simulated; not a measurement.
{"formula": "Fe2NiPt", "space_group": "P4/mmm", "property": "magnetic ground state among collinear orders", "method": {"name": "r²SCAN", "program": "dft", "known_error": "On metals of V to Ni other than oxides and halides in our tests, it told rightly whether a magnet has a net moment or is an antiferromagnet in 82 of 96, made strong magnets' net moments 14% too large on average, and gave moments to 13 of 22 that have no magnetic order. Its competing phases and elements may have used any of our builds. Put on one zero, their energies agreed within 0.13 meV per atom in nine of ten, but about one magnetic run in fifty ended in another state."}, "notes": ["The moments are spins alone, and a site's is that within a sphere whose radius is about 0.4 of its atom's shortest bond.", "The values with spin–orbit coupling rest on a further run, with no atom moved and the spins started along c. All the others leave it out.", "Moments that are too large can reverse the polarisation's sign, as they do in iron.", "In our tests r²SCAN made most magnetic metals' net moments too large, a few by over half. A weak moment can be several times too large, and even a large one may not be real."], "caution": "Some of these results are doubtful; see the notes after them.", "structure": {"cell": {"a": 3.688, "c": 3.705}, "sites": [["Fe", "2e", 0, 0.5, 0.5], ["Ni", "1a", 0, 0, 0], ["Pt", "1c", 0.5, 0.5, 0]], "relaxed_in": "r²SCAN", "starting_structure": "a calculated one from the Alexandria database"}, "values": {"magnetic_order": "ferromagnetic", "kind_of_order_is_decided_in_this_method": true, "net_moment_μB_per_formula_unit": 7.11, "magnetisation_T": 1.64, "site_moments_μB": {"Fe": 3.13, "Ni": 0.82, "Pt": 0.37}, "spin_polarisation_at_fermi_level_percent": -51, "with_spin_orbit": {"sizes_of_spin_moments_μB": {"Fe": 3.12, "Ni": 0.81, "Pt": 0.37}, "net_spin_moment_μB_per_formula_unit": 7.1}, "without_it_on_the_same_k_points": {"sizes_of_spin_moments_μB": {"Fe": 3.13, "Ni": 0.82, "Pt": 0.37}, "net_spin_moment_μB_per_formula_unit": 7.13}, "list_of_orders": [{"order": "parallel spins", "energy_meV_per_magnetic_atom": 0}, {"order": "spins opposed in none of the Fe–Fe pairs at 2.61 Å, none at 3.69 Å and half at 3.71 Å", "energy_meV_per_magnetic_atom": 46}, {"order": "spins opposed in none of the Fe–Fe pairs at 2.61 Å, none at 3.69 Å and all at 3.71 Å", "energy_meV_per_magnetic_atom": 101}, {"order": "spins opposed in half of the Fe–Fe pairs at 2.61 Å, all at 3.69 Å and none at 3.71 Å", "energy_meV_per_magnetic_atom": 131}, {"order": "spins opposed in all of the Fe–Fe pairs at 2.61 Å, none at 3.69 Å and all at 3.71 Å", "energy_meV_per_magnetic_atom": 162}]}, "measured": ["Measured on Fe2NiPt (L1_0, P4/mmm): saturation magnetisation 1.66 T (film on MgO, nominal 25 at.% Ni, SQUID magnetometry)."], "ground_state": {"method": "r²SCAN", "program": "dft", "energy_above_hull_meV_per_atom": 0}, "notes_on_the_results": {"notes": ["By their coarse meshes of k-points, the list's energies can be several meV off.", "The polarisation is averaged over about 0.1 eV, and is negative since it favours the minority spin.", "This is the lowest state found from 12 collinear starts. The list's distances and energies, per Fe or Ni atom, are from rougher runs with fewer k-points, on the structure relaxed from parallel spins. With the two compared states relaxed and with the full k-points, the best other state of short period (spins opposed in none of the pairs at 2.61 Å, none at 3.69 Å and all at 3.71 Å) lies 102 meV per Fe or Ni atom higher. An order that turns over less often, as with two layers up and two down, or unevenly, as with one spin in four, lies closer to parallel spins, at +46 meV per Fe or Ni atom in the rougher runs, but isn't counted as the best other state. The list leaves out further states, from +168 up."]}}